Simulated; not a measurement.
{"formula": "MnPd3Pt", "space_group": "Cmcm", "property": "electric field gradients and quadrupole couplings", "method": {"name": "r²SCAN", "program": "our DFT code", "known_error": "These runs use our DFT code's usual PAW data, as the ground state did."}, "notes": ["The gradients are for atoms at rest. Vzz is the tensor's principal value of largest size. A coupling is the size of eQVzz/h, for the isotope's tabulated quadrupole moment Q (Stone, IAEA, INDC(NDS)-0833, 2021). A site's number counts its element's sites in the structure's order.", "Spin–orbit coupling is left out, which can move the gradients at and beside Pt. In our tests it moved some heavy elements' by next to nothing, and Bi's in Bi₂Se₃ by over half.", "We haven't compared a gradient at Pt with measurement, so the known error doesn't cover it.", "The gradients are those of the magnetic state, whose order, uneven filling of the orbitals or slight distortion can give a site a gradient or an asymmetry that the structure's symmetry forbids. Where it makes a site's atoms differ, the largest is given. An NQR line leaves out the hyperfine field of that order, which would split it.", "The remaining notes are on the crystal's structure and ground state.", "r²SCAN can give a metal moments that are too large, or that the real one lacks, and can choose the wrong order."], "caution": "Some of these results are doubtful; see the notes after them.", "values": {"sites": {"Mn": {"Vzz_1e21_V_per_m2": 2.21, "asymmetry": 0.04, "isotope": "55Mn", "quadrupole_coupling_size_MHz": 17.6, "highest_NQR_line_MHz": 5.28}, "Pd1": {"Vzz_1e21_V_per_m2": 3.05, "asymmetry": 0.82, "isotope": "105Pd", "quadrupole_coupling_size_MHz": 48.6, "highest_NQR_line_MHz": 13.2}, "Pd2": {"Vzz_1e21_V_per_m2": -0.49, "asymmetry": 0.93, "isotope": "105Pd", "quadrupole_coupling_size_MHz": 7.84, "highest_NQR_line_MHz": 2.1}, "Pt": {"Vzz_1e21_V_per_m2": 2.42, "asymmetry": 0.01, "Vzz_axis": "along c (towards a neighbouring Pt)"}}}, "structure": {"cell": {"a": 4.199, "b": 13.287, "c": 5.395}, "sites": [["Mn", "4c", 0, 0.196, 0.25], ["Pd", "4c", 0, 0.8007, 0.25], ["Pd", "8f", 0, 0.3944, 0.5014], ["Pt", "4c", 0, 0.0039, 0.25]], "relaxed_in": "r²SCAN", "starting_structure": "a calculated one from the Alexandria database"}, "ground_state": {"method": "r²SCAN", "program": "our DFT code", "energy_above_hull_meV_per_atom": 91, "magnetic_order": "antiferromagnetic"}, "notes_on_the_results": {"notes": ["By Löwdin's projections in our DFT code, Pt's d orbitals hold 9.06 electrons, and dxy + dx²−y² − (dxz + dyz)/2 − dz² is +0.14, with z along the axis of Vzz. These counts move charge from anions to cations, so they compare only between sites with like neighbours, and to about 0.03 electron. A positive imbalance makes Vzz more positive, but uneven p orbitals, which aren't counted, often outweigh it.", "The gradient at Pd1, Pd2 and Pt is what is left of large parts that cancel. In our repeats of gradients over 0.3 × 10²¹ V/m² that passed our other checks, our DFT code's and VASP's sizes differed by over a quarter at 3 of 36 sites of Pd.", "At Mn, Pd1 and Pd2, a coarser mesh of k-points may change the gradient by up to a quarter, or by 0.04 × 10²¹ V/m² where it is small.", "Where the asymmetry is near 1, Vzz's sign and axis say little."]}, "run_times": {"this_property": ["Our DFT code, r²SCAN single point with electric field gradients (10 atoms, 2,560 k-points, spin-polarised): 4.8 min on 16 vCPUs (Intel Xeon).", "Our DFT code, r²SCAN single point with electric field gradients on a coarser k-mesh as a check (10 atoms, 1,200 k-points, spin-polarised): 50 s on 16 vCPUs (Intel Xeon).", "Our DFT code, r²SCAN single point (10 atoms, 576 k-points, spin-polarised): 48 s on 16 vCPUs (AMD EPYC).", "Together these used 1.7 vCPU-hours."]}}